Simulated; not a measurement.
{"formula": "FeGa3", "space_group": "P4_2/mnm", "property": "band gap under pressure", "method": {"name": "r²SCAN, from cells of slightly less and more volume with the shape and atoms relaxed, at 0 K", "program": "dft", "known_error": "In our tests of r²SCAN on nine mostly stiff crystals without moments, the gap's dE/d ln V was on average 1.0 eV from the measured one and its dE/dP 7 meV per GPa, though a soft crystal's error per GPa can be many times that."}, "notes": ["The remaining notes are on the crystal's structure and ground state.", "In an intermetallic compound, boride, carbide or silicide of a transition metal, the gap in r²SCAN can be too wide as well as too narrow."], "caution": "Some of these results are doubtful; see the notes after them.", "values": {"gap_slope_with_pressure_meV_per_GPa": -14.0, "gap_slope_with_log_volume_eV": 1.64, "least_direct_gap_slope_with_log_volume_eV": 0.58, "hydrostatic_bulk_modulus_GPa": 117}, "structure": {"cell": {"a": 6.185, "c": 6.495}, "sites": [["Fe", "4f", 0.157, 0.157, 0], ["Ga", "4c", 0, 0.5, 0], ["Ga", "8j", 0.3447, 0.3447, 0.2637]], "relaxed_in": "r²SCAN", "starting_structure": "a measured one from the Crystallography Open Database"}, "ground_state": {"method": "r²SCAN", "program": "dft", "energy_above_hull_meV_per_atom": 0, "band_gap_eV": 0.61, "magnetic_order": "none"}, "notes_on_the_results": {"notes": ["With 2% less and more volume (steps of 0.02 in ln V), and the shape and atoms relaxed, the pressure changes by +2.45 and −2.23 GPa, which is a bulk modulus of 117 GPa. Each 1% of volume changes a by 0.28% and c by 0.43%.", "The r²SCAN gap changes by −33 meV when squeezed and by +32 meV when stretched, so dE/d ln V is 1.64 eV and dE/dP is −14.0 meV per GPa.", "The least direct gap changes by −11 meV when squeezed and by +12 meV when stretched, so its dE/d ln V is 0.58 eV and its dE/dP is −4.9 meV per GPa.", "A slope of under 1 eV in the volume is within the method's error, so even its sign is unsure."]}, "run_times": {"this_property": ["r²SCAN relaxation in a fixed cell, 5 runs (16 atoms, 150 k-points): from 17 s (1 step) to 43 s (4 steps) on 16 vCPUs (AMD EPYC), summing to 2.4 min.", "r²SCAN single point with band energies, 3 runs (16 atoms, 5×5×5 k-mesh, bands at 55 k-points): 6 to 13 s each on 16 vCPUs, summing to 28 s.", "Together these used 46 vCPU-minutes."]}}